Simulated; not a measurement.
{"formula": "AgGaS2", "space_group": "I-42d", "property": "a first look at the phonon spectrum and its stability", "method": {"name": "harmonic phonons in a learned potential, starting from the crystal as relaxed in r²SCAN", "program": "the learned potential PET-MAD", "settings": {"potential": "PET-MAD"}, "run_in": "PET-MAD", "by_quantity": ["standard entropy: PET-MAD, harmonic, on a structure that the potential relaxed and DFT didn't, at 298 K", "heat capacity: PET-MAD, harmonic, at constant volume, on a structure that the potential relaxed and DFT didn't, at 298 K", "highest phonon at Γ without LO–TO splitting: PET-MAD, harmonic, on a structure that the potential relaxed and DFT didn't"], "in_general": "The potential, and not DFT, relaxes the crystal. Force constants come from moving each atom in a supercell. A potential has no electric fields or spins, so the LO–TO splitting is missing. In PET-MAD, 14 of 217 non-magnetic crystals known at room temperature have imaginary modes, and nine in ten of the stable ones' entropies lie within 8% of measured ones (CRC Handbook; Robie and Hemingway, 1995). The potential gives the forces, and no DFT is run. Our own scripts relax the crystal, and find the force constants and frequencies at the calculated wavevectors. phonopy interpolates, and the scripts sum over its modes."}, "notes": ["Harmonic phonons in the learned potential PET-MAD, which learned r²SCAN, from moving each atom in a supercell at least 16 Å across. The potential itself relaxed the crystal, to 21.55 Å³ per atom, and every value here is for that structure, which DFT didn't relax. The potential has no electric fields, so a polar insulator's LO–TO splitting is missing, and the top of its spectrum may be too low.", "Dispersion: every mode's frequency in cm⁻¹ along three lines from Γ, in the reciprocal axes of the conventional cell, up to the wave that doubles the primitive cell. A point with * is interpolated."], "values": {"has_no_imaginary_phonon_by_a_learned_potential": true, "lowest_optical_phonon_at_Γ_(negative_if_imaginary)_by_a_learned_potential_in_cm⁻¹": 40, "highest_phonon_at_Γ_without_the_LO_shift_by_a_learned_potential_in_cm⁻¹": 345, "lowest_phonon_among_the_waves_that_double_the_cell_(negative_if_imaginary)_by_a_learned_potential_in_cm⁻¹": 33, "most_imaginary_phonon_(negative_or_0_if_there_is_none)_by_a_learned_potential_in_cm⁻¹": 0, "top_of_the_phonon_spectrum_by_a_learned_potential_in_cm⁻¹": 371, "mean_phonon_frequency_by_a_learned_potential_in_cm⁻¹": 187, "ratio_of_the_lowest_phonon_gap's_upper_edge_to_its_lower_(1_if_there_is_no_gap)_by_a_learned_potential": 1.2, "zero-point_energy_by_a_learned_potential_in_meV_per_atom": 34.7, "vibrational_entropy_at_298_K_by_a_learned_potential_in_J/(K·mol_of_atoms)": 35.0, "harmonic_heat_capacity_at_298_K_by_a_learned_potential_in_J/(K·mol_of_atoms)": 22.9}, "structure": {"cell": {"a": 5.758, "c": 10.384}, "sites": [["Ag", "4a", 0, 0, 0], ["Ga", "4b", 0, 0, 0.5], ["S", "8d", 0.2894, 0.25, 0.125]], "relaxed_in": "r²SCAN", "starting_structure": "a measured one from the Crystallography Open Database"}, "notes_on_the_results": {"notes": ["Stability: no mode is imaginary at the wavevectors that were calculated, and the interpolation finds none between them, though it can miss a weak instability to a uniform strain.", "At Γ the optical modes are at 40 (×2), 53, 63, 95 (×2), 155 (×2), 182, 195, 208 (×2), 228, 277, 302 (×2), 309, 341, 344 and 345 (×2) cm⁻¹. The whole spectrum's top is 371 cm⁻¹.", "On the zone's boundary, where a wave doubles the cell, the lowest mode at each point is 33 cm⁻¹ at q = (1/2, 0, 1/2), 38 cm⁻¹ at q = (0, 0, 1) and 39 cm⁻¹ at q = (1/2, 1/2, 0). The softest has 68% of its kinetic energy on Ag, 16% on S and 16% on Ga. Ag moves furthest. Here q is in the reciprocal axes of the conventional cell.", "Branches, with each element's share of their kinetic energy: 16 from 0 to 228 cm⁻¹ (37% Ag, 35% S, 28% Ga); 4 from 274 to 330 cm⁻¹ (78% S, 22% Ga); 4 from 337 to 371 cm⁻¹ (82% S, 18% Ga). The widest gap between them spans 46 cm⁻¹. The lowest gap runs from 228 to 274 cm⁻¹, and the frequency of its upper edge is 1.20 times that of its lower edge.", "The mean frequency is 187 cm⁻¹. By element it is 68 for Ag, 174 for Ga and 252 for S. At 298 K the root-mean-square displacement along one axis, averaged over all directions, is 0.167 Å for Ag, 0.107 Å for Ga and 0.115 Å for S.", "The zero-point energy is 34.7 meV per atom, and the vibrational free energy, with it, is −24 meV per atom at 298 K, −162 at 600 K and −404 at 1000 K. At 298 K the entropy is 35.0 and the heat capacity at constant volume 22.9 J/(K·mol of atoms), which is 92% of 3R. These leave out anharmonicity, thermal expansion and any part of the electrons or spins.", "Along (ζ, 0, 0), ζ = 0: 0 (×3), 40 (×2), 53, 63, 95 (×2), 155 (×2), 182, 195, 208 (×2), 228, 277, 302 (×2), 309, 341, 344, 345 (×2); ζ = 1/4*: 26, 35, 39, 47, 54, 63, 69, 95, 96, 145, 154, 175, 193, 211, 213, 226, 274, 304, 311, 319, 340, 347, 349, 350; ζ = 1/2: 38, 41, 47, 54, 64, 70, 81, 95, 113, 136, 152, 164, 186, 212, 215, 223, 275, 300, 312, 330, 337, 345, 353, 355; ζ = 3/4*: 36, 46, 48, 52, 55, 61, 85, 92, 130, 134, 155, 160, 190, 207, 213, 222, 285, 296, 315, 325, 339, 340, 355, 355; ζ = 1: 38 (×2), 48 (×2), 55 (×2), 87 (×2), 131 (×2), 160 (×2), 205 (×2), 213 (×2), 295 (×2), 317 (×2), 340 (×2), 356 (×2).", "Along (ζ, ζ, 0), ζ = 0: as above; ζ = 1/8*: 17, 20, 40, 42, 47, 58, 66, 95, 96, 150, 154, 178, 194, 209, 212, 227, 275, 300, 310, 315, 342, 343, 346, 350; ζ = 1/4: 31, 35, 41, 42, 63, 67, 81, 96, 98, 142, 154, 170, 193, 210, 218, 222, 275, 298, 312, 327, 340, 344, 347, 363; ζ = 3/8*: 40, 41, 42, 43, 57, 59, 85, 93, 118, 137, 159, 167, 194, 209, 216, 220, 280, 295, 312, 327, 339, 342, 347, 364; ζ = 1/2: 39 (×2), 46 (×2), 52 (×2), 89 (×2), 131 (×2), 165 (×2), 200 (×2), 217 (×2), 288 (×2), 319 (×2), 340 (×2), 352 (×2).", "Along (0, 0, ζ), ζ = 0: as above; ζ = 1/4*: 18 (×2), 31, 41 (×2), 52, 65, 94 (×2), 155 (×2), 178, 204, 208 (×2), 226, 279, 304 (×2), 308, 344, 345 (×2), 353; ζ = 1/2: 31 (×2), 45 (×2), 46, 51, 79, 92 (×2), 157 (×2), 169, 207 (×2), 214, 222, 284, 304, 309 (×2), 343 (×2), 347, 368; ζ = 3/4*: 37 (×2), 48, 49, 52 (×2), 89 (×2), 103, 154, 159 (×2), 205 (×2), 215, 216, 290, 300, 315 (×2), 341 (×2), 347, 369; ζ = 1: 38 (×2), 48 (×2), 55 (×2), 87 (×2), 131 (×2), 160 (×2), 205 (×2), 213 (×2), 295 (×2), 317 (×2), 340 (×2), 356 (×2)."]}, "run_times": {"this_calculation": ["The learned potential PET-MAD, relaxation, and finite-displacement phonons in a supercell (256 atoms, 48 displacements): 67 s on 4 vCPUs (AMD EPYC).", "phonopy, phonon spectrum and thermal properties from given force constants (8 atoms): 1 s on 4 vCPUs (Intel Xeon).", "phonopy, phonon dispersion from given force constants (8 atoms): 1 s on 4 vCPUs (Intel Xeon).", "Together these used 4.6 vCPU-minutes."]}}